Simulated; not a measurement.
{"formula": "Ta4Fe7Si6", "space_group": "Im-3m", "property": "relaxed structure and formation energy", "method": {"name": "r²SCAN", "program": "dft", "known_error": "On magnetic metals in our tests, it missed measured formation enthalpies by 0.08 eV per atom and volumes by 2% on average. Its competing phases and elements may have used any of our builds. Put on one zero, their energies agreed within 0.13 meV per atom in nine of ten, but about one magnetic run in fifty ended in another state."}, "notes": ["A learned potential took the relaxation's first steps, and DFT finished it. No distortion of lower symmetry was looked for, except any that an order of spins or orbitals brings, so the crystal may be unstable against one.", "The values with spin–orbit coupling rest on a further run, with no atom moved and the spins started along c. All the others leave it out.", "The hull is built from a list of measured and predicted phases of these elements, in the same method. Most of those were relaxed by a learned potential and then loosely by DFT, which in a few left the potential's cell as it was.", "In our tests the cohesive energies of 22 transition metals missed by 0.4 eV per atom on average, and a compound carries its elements' errors in proportion.", "A label such as Fe1 counts that element's sites, in the structure's order.", "The formation energy is relative to bcc Ta, ferromagnetic bcc Fe and diamond Si.", "Our list of phases has no other structure of this formula, so none was compared.", "r²SCAN puts the magnetic metals Cr, Fe and Co too low in energy beside many of their compounds, so one that has been made can seem unstable, most of all where that element is among its competing phases. In our tests, the formation energies of CoSb, Co₂P, Zr₂Co, HfCo₂, FeGe, FeSi and Cr₃Si lay about 0.1 to 0.2 eV per atom above measured ones, but those of Pt's alloys with Cr or Fe (CrPt₃, FePt, FePt₃ and Fe₃Pt) lay about as far below.", "r²SCAN can give a metal moments that are too large, or that the real one lacks, and can choose the wrong order."], "caution": "Some of these results are doubtful; see the notes after them.", "structure": {"cell": {"a": 7.563}, "sites": [["Ta", "8c", 0.25, 0.25, 0.25], ["Fe", "2a", 0, 0, 0], ["Fe", "12d", 0.25, 0, 0.5], ["Si", "12e", 0.3138, 0, 0]], "relaxed_in": "r²SCAN", "before_relaxation": {"source": "a calculated one from the Alexandria database", "space_group": "Im-3m", "cell": {"a": 7.57}, "sites": [["Ta", "8c", 0.25, 0.25, 0.25], ["Fe", "2a", 0, 0, 0], ["Fe", "12d", 0.25, 0, 0.5], ["Si", "12e", 0.3158, 0, 0]]}}, "values": {"formation_energy_eV_per_atom": -0.342, "energy_above_hull_meV_per_atom": 104, "cohesive_energy_eV_per_atom": 5.78, "band_gap_eV": 0.0, "states_at_fermi_level_per_eV_per_atom": 0.27, "unenhanced_sommerfeld_coefficient_mJ_per_K2_per_mol_of_atoms": 0.64, "density_g_per_cm3": 9.85, "volume_Å3_per_atom": 12.72, "magnetic_order": "antiferromagnetic", "kind_of_order_is_decided_in_this_method": true, "net_moment_μB_per_formula_unit": 0.0, "formation_energy_with_spin_orbit_eV_per_atom": -0.341, "band_gap_with_spin_orbit_eV": 0.0, "states_at_fermi_level_with_spin_orbit_per_eV_per_atom": 0.25, "dimensions_of_bonding": 3, "is_polar": false, "nearest_neighbours_Å": {"Fe–Si": 2.36, "Ta–Fe": 2.67}, "neighbours": {"Ta": "8 Fe (6 at 2.67 and 2 at 3.27 Å) and 6 Si at 2.72 Å", "Fe1": "6 Si at 2.37 Å and 8 Ta at 3.27 Å", "Fe2": "4 Si at 2.36 Å, 4 Ta at 2.67 Å and 4 Fe at 2.67 Å [cuboctahedron]", "Si": "5 Fe (4 at 2.36 and 1 at 2.37 Å) and 4 Ta at 2.72 Å"}, "shortest_distances_of_other_pairs_Å": {"Si–Si": 2.82, "Ta–Ta": 3.78}, "lowest_mixture_of_other_formulas": [{"formula": "TaFeSi", "space_group": "Pnma", "share_of_atoms": 0.706, "formation_energy_eV_per_atom": -0.527, "structure_is_from": "the Materials Project"}, {"formula": "FeSi", "space_group": "P2_13", "share_of_atoms": 0.176, "formation_energy_eV_per_atom": -0.276, "structure_is_from": "the Materials Project"}, {"formula": "Fe3Si", "space_group": "Pm-3n", "share_of_atoms": 0.118, "formation_energy_eV_per_atom": -0.217, "structure_is_from": "our own calculations"}], "energy_above_that_mixture_meV_per_atom": 104}, "notes_on_the_results": {"notes": ["The states at the Fermi level are averaged over about 0.1 eV. Its bands overlap so little that this average may be what gives it most of them, so they and the Sommerfeld coefficient are only rough.", "The Fe₃Si in the mixture lies 15 meV per atom below a measured form, which is in space group Fm-3m (COD 9015475).", "In its magnetic order, a distortion strains the crystal by up to 0.4% and shifts atoms by up to 0.03 Å, which is averaged out in the structure that is given.", "It has no gap, as the valence and conduction bands overlap, by at least 0.18 eV.", "With spin–orbit coupling it has no gap, as the valence and conduction bands overlap by at least 0.19 eV. Without it there is none, as they overlap by at least 0.18 eV. The two overlaps come from different k-points, so a change in them needn't all be the coupling's."]}, "run_times": {"relaxation_and_ground_state": ["The learned potential PET-OMat, first guess at the structure, which DFT may not use (17 atoms): 10 s on 4 vCPUs (AMD EPYC).", "r²SCAN single point (17 atoms, 4×4×4 k-mesh, spin-polarised): 39 s on 4 vCPUs (AMD EPYC).", "r²SCAN relaxation, 6 runs (spin-polarised): from 9 s (17 atoms, 6×6×6 k-mesh, 6 steps) to 74 s (17 atoms, 6×6×6 k-mesh, 9 steps) on 16 vCPUs (AMD EPYC), summing to 3.2 min.", "r²SCAN single point, 9 runs (17 atoms, 6×6×6 k-mesh, light settings): from 5 s to 56 s (spin-polarised) on 4 vCPUs (AMD EPYC), summing to 3.0 min.", "r²SCAN single point, 15 runs (spin-polarised): from 9 s (17 atoms, 8×8×8 k-mesh) to 51 s (34 atoms, 256 k-points) on 16 vCPUs, summing to 6.3 min.", "r²SCAN relaxation (17 atoms, 6×6×6 k-mesh, spin-polarised, 8 steps): 97 s on 16 vCPUs (AMD EPYC).", "r²SCAN single point with band energies, 2 runs (34 atoms, 256 k-points, spin-polarised): 47 s (bands at 7 k-points) and 85 s (bands at 58 k-points) on 16 vCPUs (AMD EPYC).", "r²SCAN single point with density of states (34 atoms, 54 k-points, 432-point k-mesh for the density of states, spin-polarised): 35 s on 16 vCPUs (AMD EPYC).", "r²SCAN+SOC single point with density of states (34 atoms, 54 k-points, 432-point k-mesh for the density of states): 3.4 min on 16 vCPUs (AMD EPYC).", "r²SCAN+SOC single point with band energies (34 atoms, 54 k-points, bands at 10 k-points): 2.3 min on 16 vCPUs (Intel Xeon).", "Together these used 5.5 vCPU-hours."]}}